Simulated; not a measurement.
{"formula": "Na3ErCl6", "space_group": "P2_1/c", "property": "Bader charges", "method": {"name": "r²SCAN+rVV10, with Bader's analysis of the density", "program": "our DFT code", "known_error": "In our tests on ten compounds of lanthanides with 4f in the core, our DFT code's charge on the lanthanide was 0.03 to 0.08 e higher than VASP's, and no other element's differed by more."}, "notes": ["A Bader charge is not an oxidation state: in a salt it's usually smaller, and in an alloy it also counts how the atoms share the space.", "Our own script averages the atoms' charges, and gives any maximum of the density on a bond between two like atoms of a non-metal or metalloid to those atoms.", "The remaining notes are on the crystal's structure and ground state.", "Only estimates put some other structures of this formula higher, so one may still be lower. They rest partly on a stored DFT result in VASP's r²SCAN+rVV10, shifted by a fit to the scale of our DFT code's r²SCAN+rVV10, and partly on a structure that a learned potential relaxed, and DFT didn't.", "Er is calculated as trivalent, with its 4f electrons held in the core, so their moment and levels are left out. Its PAW file is pslibrary's, regenerated with an added f projector that was set by agreement with VASP.", "The gap in r²SCAN+rVV10 is usually too narrow, but the 4f levels that are left out, above all Pr's and Tb's, can really lie inside a wide gap, and make the real one narrower still."], "values": {"mean_charges_e": {"Na": 0.89, "Er": 2.13, "Cl": -0.8}, "mean_basin_volumes_Å3": {"Na": 9.5, "Er": 14.0, "Cl": 32.9}}, "structure": {"cell": {"a": 6.677, "b": 7.204, "c": 11.895, "beta": 123}, "sites": [["Na", "2a", 0, 0, 0], ["Na", "4e", 0.2083, 0.0887, 0.7428], ["Er", "2d", 0.5, 0, 0.5], ["Cl", "4e", 0.114, 0.1796, 0.4317], ["Cl", "4e", 0.254, 0.6934, 0.4217], ["Cl", "4e", 0.4051, 0.0604, 0.2589]], "relaxed_in": "r²SCAN+rVV10", "starting_structure": "a measured one from the Crystallography Open Database"}, "ground_state": {"method": "r²SCAN+rVV10", "program": "our DFT code", "energy_above_hull_meV_per_atom": 0, "magnetic_order_without_4f_moments": "none"}, "run_times": {"this_property": ["Our DFT code, r²SCAN+rVV10 single point with Bader charges (20 atoms, 90 k-points): 22 s on 16 vCPUs (AMD EPYC)."]}}